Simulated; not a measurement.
{"material": "amorphous SiO₂ on monolayer MoTe₂", "family": "amorphous insulators on monolayer channels", "design": {"channel": "MoTe2", "host": "Si", "guest": null, "share": 0.2, "nitrogen": 0}, "what": "one periodic stack of amorphous SiO₂ and monolayer MoTe₂, with two interfaces", "formula": "Mo12H8O110Si53Te24", "method": "A stack is periodic, with one perfect trigonal prismatic sheet of 12 formula units between the two faces of a film of the insulator. The film was melted and quenched alone by the learned potential PET-MAD, with every mass set to 25 u, and four hydrogens on each face, which extra anions balance (two H₂O in an oxide). Restraints kept it within 21 Å, the anions apart, and each hydrogen on an anion near its face. That potential, with D3's dispersion, laid the sheet on the film and set the stack's height. Then r²SCAN+rVV10 relaxed its atoms for up to about eight steps at Γ, and r²SCAN at one other k-point lined up the sheet and the film's middle by the potentials at their atoms. The insulator's edges are medians over 6 cells of the glass alone, which PET-MAD quenched and r²SCAN relaxed. They are from PBE0 with 1/ε∞ of exact exchange, in one snapshot of PET-MAD's zero-point and 300 K vibrations. The sheet is cut from the 2H crystal, as r²SCAN+rVV10 relaxes that. Its edges are the free sheet's in HSE06, each moved as spin–orbit coupling moves r²SCAN's. The code is our DFT code, but for the crystal, the spin–orbit shifts and the glass's ε∞, which are VASP's.", "check_against_measurements": {"summary": "This method failed its check, against 20 barriers for holes by photoemission on MoS₂ and WS₂ of one or more layers. A change of insulator was 1.31 eV off (root mean square), where 0.5 was allowed and predicting no change gives 1.28. The values were 1.0 eV off, and the worst, one each of TiO₂ and ZnO, 2.5 eV. Three changes of channel on silica were 0.95 eV off, against 0.57. Six conduction edges by internal photoemission were from 0.4 eV too low to 1.4 eV too high. These figures are from before hydrogen was tethered to the anions in the melt. The channel's gap, which the barrier for electrons subtracts, is unchecked, as are the density, the permittivity and the bonds.", "properties": {}}, "caveats": ["The barriers rest on the dipoles of the film's faces, which the potential and the assumed amount of hydrogen set, and the standard errors leave that out. The potential feels no long-range field, and nothing keeps a film unpolarised. So a stack's barriers are for the film's middle, between faces whose own can differ by 2 eV. An insulator that is grown on a sheet may meet it quite differently, and its screening of the sheet's gap isn't included.", "A stack has a gap if r²SCAN gives it over 0.3 eV at its one k-point. The others are averaged in, and the mean is unsound if they are the majority.", "By our own rule, a cell is partly crystallised if its cations' strongest Bragg peak is over half a perfect crystal's. Glassy ones have 0.15 to 0.4 of it, and some lie between.", "The hybrid's gaps of these glasses can miss those of real films by about 2 eV either way. Silica's is 9.9 eV against a measured 8.9 (Afanas'ev and Stesmans, 2000).", "The quick quench leaves defects in some films, such as molecules of water, or silicon with under four anions."], "against_photoemission": "In this design's estimate for four sheets, against channels of more than one layer, the insulator's conduction edge over the channel's valence edge is 0.44 eV below one group's measured value.", "this_stack": {"electron_barrier_ev": 3.308, "hole_barrier_ev": 5.149, "r2scan_gap_at_one_k_point_ev": 1.435}, "mean_of_all_stacks": {"electron_barrier_ev": 2.482, "hole_barrier_ev": 5.974, "percent_with_a_gap": 100.0}, "partly_crystallised": false, "strongest_bragg_peak_of_the_cations": 0.168, "closest_pair_across_without_hydrogen": {"atoms": "Te–O", "angstrom": 3.19}, "hydrogens_on_no_anion": 0, "oxygens_with_two_or_more_hydrogens": 0, "silicons_with_under_four_anions": 0, "quench_ps": 13.8, "structure_from_learned_potential": {"lattice_angstrom": [[12.271, 0.0, 0.0], [-6.135, 10.627, 0.0], [0.0, 0.0, 28.218]], "sites_fractional": [["Mo", 0.1418, 0.6612, 0.054], ["Te", 0.8072, 0.3272, 0.9896], ["Te", 0.8082, 0.3279, 0.1168], ["Mo", 0.3082, 0.9951, 0.0544], ["Te", 0.9753, 0.662, 0.9903], ["Te", 0.9749, 0.6602, 0.1175], ["Mo", 0.1394, 0.1606, 0.0543], ["Te", 0.8085, 0.8275, 0.9901], ["Te", 0.8068, 0.8272, 0.1175], ["Mo", 0.3079, 0.4952, 0.0539], ["Te", 0.9743, 0.1603, 0.9898], ["Te", 0.9736, 0.1614, 0.1175], ["Mo", 0.4754, 0.8275, 0.0541], ["Te", 0.1421, 0.4948, 0.9897], ["Te", 0.1411, 0.4942, 0.1174], ["Mo", 0.474, 0.327, 0.0535], ["Te", 0.1399, 0.9942, 0.9914], ["Te", 0.141, 0.9945, 0.118], ["Mo", 0.6412, 0.6609, 0.0534], ["Te", 0.306, 0.3271, 0.9911], ["Te", 0.3068, 0.3271, 0.1168], ["Mo", 0.8078, 0.9944, 0.0537], ["Te", 0.4745, 0.6607, 0.9899], ["Te", 0.4749, 0.6606, 0.1175], ["Mo", 0.6404, 0.1608, 0.0536], ["Te", 0.3094, 0.8287, 0.9909], ["Te", 0.3083, 0.8276, 0.1176], ["Mo", 0.8087, 0.4947, 0.0533], ["Te", 0.4732, 0.1599, 0.9899], ["Te", 0.4749, 0.1619, 0.1176], ["Mo", 0.974, 0.8271, 0.0545], ["Te", 0.6407, 0.4935, 0.9897], ["Te", 0.6423, 0.4944, 0.1164], ["Mo", 0.9749, 0.3278, 0.0534], ["Te", 0.6407, 0.9936, 0.9899], ["Te", 0.6413, 0.9947, 0.1174], ["O", 0.4271, 0.1304, 0.8342], ["Si", 0.417, 0.7763, 0.6984], ["Si", 0.5004, 0.8522, 0.4129], ["Si", 0.8397, 0.9339, 0.799], ["O", 0.6978, 0.5713, 0.3704], ["Si", 0.396, 0.5001, 0.5181], ["O", 0.0835, 0.8125, 0.6432], ["O", 0.8216, 0.553, 0.7923], ["Si", 0.7148, 0.13, 0.324], ["Si", 0.1852, 0.5556, 0.5533], ["O", 0.4899, 0.685, 0.8268], ["O", 0.7066, 0.0664, 0.6973], ["Si", 0.3248, 0.8937, 0.3397], ["O", 0.9323, 0.6048, 0.3661], ["O", 0.4155, 0.2952, 0.8953], ["Si", 0.7598, 0.9753, 0.555], ["O", 0.3925, 0.4564, 0.6385], ["O", 0.9695, 0.0339, 0.8246], ["Si", 0.3642, 0.1824, 0.6686], ["O", 0.3344, 0.2898, 0.2801], ["Si", 0.0879, 0.866, 0.4791], ["O", 0.0567, 0.0409, 0.401], ["O", 0.1113, 0.2221, 0.4678], ["O", 0.358, 0.2292, 0.6157], ["O", 0.8585, 0.6244, 0.6286], ["Si", 0.7863, 0.5344, 0.3999], ["Si", 0.9878, 0.4505, 0.5161], ["Si", 0.6264, 0.3529, 0.6931], ["Si", 0.5941, 0.6019, 0.346], ["O", 0.3923, 0.3775, 0.5385], ["Si", 0.1884, 0.6233, 0.6487], ["O", 0.2605, 0.0333, 0.6669], ["O", 0.6331, 0.4474, 0.652], ["O", 0.2269, 0.6634, 0.5929], ["Si", 0.0312, 0.1008, 0.588], ["O", 0.6226, 0.5683, 0.8143], ["O", 0.2816, 0.6848, 0.8208], ["O", 0.8633, 0.9663, 0.3433], ["O", 0.914, 0.0504, 0.5498], ["O", 0.5125, 0.8855, 0.6628], ["O", 0.9604, 0.4756, 0.747], ["O", 0.6207, 0.3635, 0.8345], ["Si", 0.6443, 0.3079, 0.2947], ["Si", 0.1891, 0.7413, 0.8282], ["O", 0.7574, 0.3514, 0.6931], ["O", 0.0384, 0.9673, 0.485], ["O", 0.8174, 0.2374, 0.7598], ["O", 0.5388, 0.2763, 0.3351], ["Si", 0.3212, 0.3349, 0.8656], ["O", 0.995, 0.6012, 0.2751], ["O", 0.4217, 0.8676, 0.3691], ["O", 0.2415, 0.5172, 0.3878], ["O", 0.4383, 0.66, 0.6894], ["O", 0.0694, 0.9973, 0.6059], ["Si", 0.7995, 0.104, 0.7425], ["Si", 0.2424, 0.2948, 0.7291], ["O", 0.7237, 0.8688, 0.6768], ["O", 0.6622, 0.1889, 0.469], ["O", 0.0643, 0.8097, 0.4251], ["O", 0.6756, 0.1611, 0.3758], ["O", 0.9456, 0.3222, 0.4855], ["O", 0.4945, 0.1965, 0.4171], ["O", 0.8988, 0.0878, 0.449], ["O", 0.6616, 0.7482, 0.328], ["O", 0.3885, 0.328, 0.8154], ["Si", 0.9912, 0.2435, 0.4536], ["Si", 0.3433, 0.5118, 0.6769], ["O", 0.639, 0.8773, 0.3961], ["Si", 0.8688, 0.6177, 0.5042], ["O", 0.1094, 0.095, 0.3134], ["O", 0.2679, 0.8892, 0.8147], ["O", 0.6125, 0.4071, 0.7444], ["O", 0.7227, 0.8313, 0.5432], ["O", 0.5838, 0.3537, 0.2532], ["O", 0.469, 0.0407, 0.5274], ["O", 0.4548, 0.4476, 0.2134], ["Si", 0.6219, 0.6979, 0.8082], ["Si", 0.1176, 0.4034, 0.3639], ["O", 0.6234, 0.7312, 0.7533], ["O", 0.6692, 0.9811, 0.3156], ["O", 0.93, 0.1194, 0.7223], ["O", 0.1545, 0.2256, 0.7749], ["O", 0.1709, 0.3272, 0.332], ["Si", 0.6708, 0.4752, 0.7942], ["O", 0.9535, 0.3169, 0.6812], ["O", 0.8325, 0.6099, 0.4477], ["O", 0.5149, 0.9483, 0.4534], ["O", 0.1622, 0.2134, 0.567], ["O", 0.3482, 0.034, 0.3513], ["O", 0.3242, 0.149, 0.5291], ["Si", 0.6632, 0.9528, 0.6595], ["O", 0.3331, 0.4665, 0.8804], ["Si", 0.9838, 0.6749, 0.6607], ["O", 0.7113, 0.992, 0.6062], ["Si", 0.3739, 0.5679, 0.4165], ["O", 0.6502, 0.1802, 0.2849], ["O", 0.0019, 0.7457, 0.5122], ["O", 0.236, 0.9292, 0.4895], ["O", 0.4803, 0.5698, 0.3814], ["Si", 0.6431, 0.2338, 0.4177], ["Si", 0.3266, 0.0195, 0.5327], ["O", 0.0428, 0.4346, 0.567], ["O", 0.9688, 0.1438, 0.6289], ["Si", 0.8725, 0.3471, 0.7188], ["O", 0.3383, 0.8768, 0.2833], ["Si", 0.4192, 0.1804, 0.368], ["O", 0.1761, 0.787, 0.3496], ["O", 0.3598, 0.4835, 0.4616], ["Si", 0.0473, 0.7707, 0.3711], ["Si", 0.7089, 0.8913, 0.346], ["O", 0.508, 0.2159, 0.6806], ["Si", 0.9497, 0.5958, 0.7626], ["O", 0.4456, 0.8171, 0.7542], ["O", 0.7403, 0.6689, 0.6935], ["O", 0.2555, 0.9852, 0.8962], ["O", 0.7599, 0.0039, 0.7853], ["O", 0.1275, 0.5716, 0.5014], ["Si", 0.9409, 0.5083, 0.32], ["O", 0.0382, 0.4631, 0.3363], ["O", 0.4197, 0.7107, 0.4323], ["Si", 0.7403, 0.7868, 0.7169], ["O", 0.257, 0.9506, 0.5813], ["O", 0.6602, 0.6504, 0.606], ["O", 0.318, 0.4459, 0.7312], ["Si", 0.1188, 0.1314, 0.8189], ["O", 0.5392, 0.5114, 0.3007], ["O", 0.1505, 0.7292, 0.8847], ["Si", 0.4763, 0.3967, 0.2633], ["O", 0.9568, 0.6771, 0.7169], ["O", 0.7595, 0.6298, 0.5298], ["Si", 0.4726, 0.2769, 0.844], ["O", 0.1867, 0.0482, 0.815], ["O", 0.1748, 0.2221, 0.8662], ["O", 0.3152, 0.226, 0.3673], ["O", 0.8622, 0.872, 0.7511], ["Si", 0.2317, 0.2363, 0.3235], ["O", 0.8818, 0.4939, 0.5154], ["O", 0.538, 0.6157, 0.5226], ["O", 0.8654, 0.2077, 0.3153], ["Si", 0.0053, 0.9878, 0.3491], ["Si", 0.002, 0.2158, 0.6786], ["Si", 0.4314, 0.7736, 0.809], ["Si", 0.5838, 0.0503, 0.4952], ["Si", 0.0257, 0.0709, 0.4539], ["O", 0.064, 0.6766, 0.7979], ["O", 0.7458, 0.8156, 0.8332], ["O", 0.4998, 0.8966, 0.8431], ["O", 0.2099, 0.5086, 0.6619], ["Si", 0.7187, 0.5959, 0.6437], ["O", 0.2753, 0.742, 0.6836], ["Si", 0.3086, 0.2458, 0.5649], ["O", 0.0422, 0.584, 0.6539], ["O", 0.0177, 0.3087, 0.4017], ["O", 0.6876, 0.0254, 0.5201], ["O", 0.1474, 0.2628, 0.6848], ["O", 0.3299, 0.2371, 0.7148], ["O", 0.7911, 0.4132, 0.3107], ["Si", 0.283, 0.0134, 0.8399], ["O", 0.2973, 0.5284, 0.5446], ["Si", 0.1679, 0.9518, 0.6239], ["Si", 0.67, 0.6825, 0.5505], ["O", 0.9972, 0.8506, 0.3419], ["O", 0.7354, 0.3869, 0.4085], ["H", 0.4229, 0.9147, 0.2712], ["H", 0.0852, 0.6518, 0.2719], ["H", 0.5295, 0.4923, 0.1941], ["H", 0.9063, 0.1586, 0.3189], ["H", 0.1571, 0.6652, 0.902], ["H", 0.2152, 0.8958, 0.9032], ["H", 0.3829, 0.5403, 0.8606], ["H", 0.5115, 0.9743, 0.8303]]}, "structure_after_r2scan": {"lattice_angstrom": [[12.271, 0.0, 0.0], [-6.135, 10.627, 0.0], [0.0, 0.0, 28.218]], "sites_fractional": [["Mo", 0.1219, 0.6719, 0.0559], ["Te", 0.7887, 0.3363, 0.9917], ["Te", 0.7902, 0.338, 0.1194], ["Mo", 0.2909, 0.0062, 0.0564], ["Te", 0.9569, 0.672, 0.9913], ["Te", 0.9562, 0.6705, 0.12], ["Mo", 0.1192, 0.1701, 0.0558], ["Te", 0.7902, 0.8388, 0.9916], ["Te", 0.7885, 0.8374, 0.1192], ["Mo", 0.2913, 0.5059, 0.0553], ["Te", 0.9552, 0.1705, 0.991], ["Te", 0.9552, 0.1711, 0.12], ["Mo", 0.457, 0.8362, 0.0562], ["Te", 0.1228, 0.5051, 0.9921], ["Te", 0.1232, 0.5042, 0.1188], ["Mo", 0.4543, 0.3344, 0.0552], ["Te", 0.1215, 0.004, 0.993], ["Te", 0.1214, 0.0039, 0.1195], ["Mo", 0.6218, 0.6729, 0.0548], ["Te", 0.2873, 0.3361, 0.9924], ["Te", 0.2872, 0.3361, 0.1185], ["Mo", 0.7908, 0.0057, 0.0557], ["Te", 0.456, 0.6719, 0.9907], ["Te", 0.4564, 0.67, 0.1198], ["Mo", 0.6215, 0.1715, 0.0562], ["Te", 0.2915, 0.8393, 0.9934], ["Te", 0.29, 0.8378, 0.1196], ["Mo", 0.7931, 0.5052, 0.0551], ["Te", 0.4556, 0.1693, 0.9915], ["Te", 0.456, 0.172, 0.1204], ["Mo", 0.9546, 0.8353, 0.056], ["Te", 0.6227, 0.5037, 0.9918], ["Te", 0.6246, 0.5051, 0.1164], ["Mo", 0.9552, 0.3358, 0.0555], ["Te", 0.6226, 0.0045, 0.9924], ["Te", 0.6232, 0.0046, 0.1195], ["O", 0.4264, 0.1297, 0.8362], ["Si", 0.4208, 0.7728, 0.6975], ["Si", 0.5061, 0.8512, 0.4125], ["Si", 0.843, 0.9328, 0.798], ["O", 0.7051, 0.5702, 0.3705], ["Si", 0.3995, 0.4993, 0.5183], ["O", 0.0897, 0.8128, 0.6444], ["O", 0.8261, 0.5478, 0.7925], ["Si", 0.721, 0.1268, 0.3236], ["Si", 0.1889, 0.5548, 0.553], ["O", 0.494, 0.6836, 0.8265], ["O", 0.7141, 0.0685, 0.6954], ["Si", 0.3304, 0.8897, 0.3387], ["O", 0.9382, 0.6008, 0.3662], ["O", 0.4188, 0.3003, 0.8952], ["Si", 0.7642, 0.9723, 0.5544], ["O", 0.3967, 0.4516, 0.6361], ["O", 0.973, 0.0346, 0.8227], ["Si", 0.3701, 0.1838, 0.6691], ["O", 0.3391, 0.2859, 0.2813], ["Si", 0.0921, 0.862, 0.4799], ["O", 0.0616, 0.0375, 0.4015], ["O", 0.1156, 0.2181, 0.4684], ["O", 0.3643, 0.2262, 0.6152], ["O", 0.8646, 0.6267, 0.6274], ["Si", 0.7919, 0.5304, 0.3995], ["Si", 0.9905, 0.4455, 0.5167], ["Si", 0.6326, 0.3537, 0.6928], ["Si", 0.5989, 0.5975, 0.3461], ["O", 0.3948, 0.3754, 0.5375], ["Si", 0.1925, 0.6226, 0.6473], ["O", 0.2643, 0.0349, 0.6679], ["O", 0.6404, 0.4466, 0.6508], ["O", 0.2283, 0.6653, 0.5912], ["Si", 0.0355, 0.0993, 0.5884], ["O", 0.629, 0.5683, 0.8141], ["O", 0.285, 0.685, 0.8213], ["O", 0.8678, 0.9583, 0.344], ["O", 0.9187, 0.048, 0.5497], ["O", 0.5164, 0.8864, 0.6632], ["O", 0.9677, 0.4751, 0.7467], ["O", 0.6217, 0.3603, 0.8335], ["Si", 0.649, 0.3044, 0.2945], ["Si", 0.1921, 0.7411, 0.8292], ["O", 0.7637, 0.3522, 0.6931], ["O", 0.0419, 0.9629, 0.4854], ["O", 0.8226, 0.2364, 0.7592], ["O", 0.5456, 0.2736, 0.3358], ["Si", 0.3226, 0.3358, 0.8651], ["O", 0.0005, 0.5982, 0.2755], ["O", 0.4307, 0.8694, 0.3684], ["O", 0.2482, 0.5148, 0.3867], ["O", 0.4442, 0.6595, 0.685], ["O", 0.0737, 0.9955, 0.606], ["Si", 0.8041, 0.1032, 0.7415], ["Si", 0.2476, 0.297, 0.7282], ["O", 0.7264, 0.8672, 0.6765], ["O", 0.6678, 0.1863, 0.4688], ["O", 0.0697, 0.8059, 0.426], ["O", 0.6843, 0.1585, 0.3757], ["O", 0.9477, 0.3155, 0.4873], ["O", 0.4982, 0.1873, 0.4164], ["O", 0.9034, 0.0842, 0.4492], ["O", 0.6634, 0.7437, 0.3284], ["O", 0.391, 0.3285, 0.8148], ["Si", 0.9954, 0.2397, 0.4546], ["Si", 0.3492, 0.5101, 0.6733], ["O", 0.6451, 0.8771, 0.3961], ["Si", 0.8727, 0.6134, 0.5043], ["O", 0.1138, 0.0899, 0.3139], ["O", 0.2712, 0.8895, 0.8165], ["O", 0.618, 0.4094, 0.7434], ["O", 0.7281, 0.8293, 0.5412], ["O", 0.5871, 0.3491, 0.2536], ["O", 0.4736, 0.0397, 0.5273], ["O", 0.4548, 0.4428, 0.2143], ["Si", 0.6255, 0.6965, 0.8079], ["Si", 0.1222, 0.3992, 0.3644], ["O", 0.6255, 0.7276, 0.7526], ["O", 0.6777, 0.9788, 0.3148], ["O", 0.935, 0.1183, 0.7219], ["O", 0.1589, 0.2296, 0.774], ["O", 0.1731, 0.3199, 0.3334], ["Si", 0.6748, 0.4736, 0.7941], ["O", 0.9594, 0.3166, 0.6808], ["O", 0.8406, 0.6053, 0.4475], ["O", 0.5188, 0.9456, 0.4535], ["O", 0.1663, 0.2121, 0.5674], ["O", 0.3549, 0.0314, 0.3479], ["O", 0.3278, 0.1478, 0.5292], ["Si", 0.6667, 0.9513, 0.6591], ["O", 0.3283, 0.4653, 0.878], ["Si", 0.9882, 0.674, 0.6605], ["O", 0.7129, 0.9864, 0.6052], ["Si", 0.3791, 0.5656, 0.4161], ["O", 0.6547, 0.1762, 0.2851], ["O", 0.0057, 0.7414, 0.5128], ["O", 0.2401, 0.9267, 0.4907], ["O", 0.4868, 0.565, 0.3827], ["Si", 0.648, 0.2292, 0.4172], ["Si", 0.3313, 0.0189, 0.5334], ["O", 0.0481, 0.4326, 0.5674], ["O", 0.9712, 0.1414, 0.6287], ["Si", 0.8785, 0.3468, 0.7187], ["O", 0.3372, 0.8638, 0.2829], ["Si", 0.4243, 0.1755, 0.3673], ["O", 0.1835, 0.7839, 0.3514], ["O", 0.3608, 0.482, 0.462], ["Si", 0.0541, 0.7671, 0.3719], ["Si", 0.7141, 0.8878, 0.3459], ["O", 0.5139, 0.2164, 0.6805], ["Si", 0.9544, 0.5938, 0.7627], ["O", 0.4464, 0.8091, 0.7534], ["O", 0.744, 0.6678, 0.6925], ["O", 0.244, 0.987, 0.8956], ["O", 0.7617, 0.0009, 0.7834], ["O", 0.1289, 0.5661, 0.5007], ["Si", 0.9464, 0.5041, 0.3197], ["O", 0.043, 0.4583, 0.3365], ["O", 0.4249, 0.7089, 0.4311], ["Si", 0.7429, 0.7844, 0.7166], ["O", 0.263, 0.951, 0.5824], ["O", 0.6657, 0.6498, 0.6049], ["O", 0.3215, 0.448, 0.7283], ["Si", 0.1228, 0.1327, 0.8174], ["O", 0.5433, 0.5061, 0.3014], ["O", 0.1496, 0.728, 0.8847], ["Si", 0.48, 0.3928, 0.2631], ["O", 0.9571, 0.672, 0.7164], ["O", 0.7618, 0.6259, 0.5282], ["Si", 0.4736, 0.2773, 0.8444], ["O", 0.1905, 0.0495, 0.8112], ["O", 0.1774, 0.22, 0.8651], ["O", 0.3196, 0.2202, 0.368], ["O", 0.8652, 0.8697, 0.7502], ["Si", 0.2361, 0.2311, 0.3242], ["O", 0.8847, 0.4893, 0.5163], ["O", 0.5423, 0.6139, 0.5217], ["O", 0.8725, 0.2065, 0.3165], ["Si", 0.0103, 0.9831, 0.3496], ["Si", 0.007, 0.2146, 0.6784], ["Si", 0.4342, 0.771, 0.8088], ["Si", 0.5882, 0.0481, 0.4952], ["Si", 0.0303, 0.0673, 0.4543], ["O", 0.07, 0.6779, 0.7967], ["O", 0.7498, 0.8149, 0.8322], ["O", 0.5067, 0.8959, 0.8413], ["O", 0.2158, 0.508, 0.6578], ["Si", 0.7238, 0.5954, 0.643], ["O", 0.2791, 0.7395, 0.6825], ["Si", 0.3133, 0.2455, 0.5654], ["O", 0.0463, 0.583, 0.6529], ["O", 0.0243, 0.31, 0.4038], ["O", 0.6923, 0.0228, 0.5195], ["O", 0.1522, 0.2598, 0.6835], ["O", 0.3368, 0.2402, 0.7148], ["O", 0.7961, 0.4102, 0.3109], ["Si", 0.2814, 0.0136, 0.8401], ["O", 0.3033, 0.5311, 0.5448], ["Si", 0.1733, 0.952, 0.6249], ["Si", 0.6743, 0.6805, 0.5495], ["O", 0.0035, 0.8463, 0.3428], ["O", 0.7391, 0.3825, 0.4081], ["H", 0.4164, 0.9049, 0.2665], ["H", 0.0889, 0.6415, 0.2681], ["H", 0.5267, 0.4939, 0.1942], ["H", 0.9107, 0.1608, 0.304], ["H", 0.1403, 0.6571, 0.9026], ["H", 0.2033, 0.8985, 0.9039], ["H", 0.3861, 0.5421, 0.8612], ["H", 0.5098, 0.9718, 0.8307]]}, "definitions": "The barrier for holes is the channel's valence edge less the insulator's, and that for electrons is the insulator's conduction edge less the channel's. By our own rule, the glass's valence edge passes over one filled level for every 20 anions, which in oxides usually puts it 0.2 to 0.7 eV under the highest, and with nitrogen can put it further. Its conduction edge passes over up to as many empty levels that are spread over fewer than ten atoms.", "run_times": ["r²SCAN and HSE06 on the channel in our DFT code, 2 runs (3 to 12 atoms): 17 to 235 s each on 16 vCPUs (AMD EPYC, Intel Xeon).", "melt, quench and vibrations of the glass with PET-MAD, 6 runs (117 atoms): 2,438 to 2,602 s each on 4 vCPUs (AMD EPYC).", "r²SCAN relaxation of the glass in our DFT code, 6 runs (117 atoms): 114 to 294 s each on 16 vCPUs (AMD EPYC, Intel Xeon).", "levels of the glass in our DFT code, once with HSE06 and twice with dielectric-dependent PBE0, 6 runs (117 atoms): 205 to 374 s each on 16 vCPUs (AMD EPYC, Intel Xeon).", "melt and quench of the film with PET-MAD, 16 runs (171 atoms): 975 to 2,880 s each on 4 vCPUs (AMD EPYC, Intel Xeon).", "relaxation of the sheet on the film with PET-MAD and D3, 16 runs (207 atoms): 153 to 1,150 s each on 4 vCPUs (AMD EPYC, Intel Xeon).", "r²SCAN+rVV10 relaxation of the stack in our DFT code, 16 runs (207 atoms): 90 to 247 s each on 16 vCPUs (AMD EPYC, Intel Xeon)."]}